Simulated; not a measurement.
{"formula": "Au2InTe3", "space_group": "Cc", "property": "phonon spectrum", "method": {"name": "harmonic phonons by finite displacements in r²SCAN+rVV10", "program": "The DFT code for the forces and phonopy 4.13 for the interpolation, with our own scripts for the force constants and sums", "known_error": "In our tests on crystals that r²SCAN makes metals without moments, the entropy at 298 K was typically 2% from the measured one and at worst 13% too low (13 crystals), the highest optical frequency at Γ, without any longitudinal shift, typically 4% and at worst 14% (14), and the zone's boundary wasn't tested."}, "notes": ["The force constants are from frozen waves at 6 distinct wavevectors, on a superlattice that is at least 15 Å across. The softest waves were calculated again with more k-points.", "The electrons are smeared by 0.15 eV, which weakens any anomaly that comes from the Fermi surface.", "The sums over the modes are given whether or not the crystal survives to each temperature, and leave out anharmonicity, thermal expansion and the electrons' part.", "The k-points can move a metal's low modes far: in our tests a denser mesh raised one by half in one metal, and made a large imaginary one real in another.", "An instability that the Fermi surface causes between the calculated wavevectors could be missed, as could a weak one to a uniform strain.", "The Debye temperature is that of a Debye spectrum with the same mean frequency, and can lie far from the usual one, which rests on the sound waves.", "Wavevectors q are in the reciprocal axes of the conventional cell. After ≡ comes the shortest equivalent one.", "The values leave out spin–orbit coupling."], "caution": "Some of these results are doubtful; see the notes after them.", "values": {"has_imaginary_modes": false, "highest_frequency_cm-1": 172, "optical_frequencies_at_gamma_cm-1": [20, 24, 27, 31, 34, 35, 41, 43, 47, 47, 83, 85, 90, 91, 94, 126, 127, 130, 131, 136, 140, 141, 143, 145, 149, 151, 154, 156, 157, 164, 167, 171, 171], "frequencies_at_zone_boundary_cm-1": {"q = (0, 0, 1/2)": [19, 19, 20, 20, 28, 28, 34, 34, 41, 41, 45, 45, 65, 65, 88, 88, 93, 93, 122, 122, 131, 131, 139, 139, 142, 142, 146, 146, 150, 150, 155, 155, 165, 165, 172, 172], "q = (1, 0, 0) ≡ (0, 1, 0)": [19, 19, 23, 25, 26, 28, 31, 32, 34, 38, 47, 47, 64, 68, 79, 91, 92, 96, 124, 127, 130, 132, 138, 141, 141, 144, 145, 147, 152, 152, 155, 159, 164, 164, 166, 171], "q = (1/2, 1/2, 1/2)": [21, 23, 23, 24, 26, 29, 32, 32, 35, 36, 41, 42, 71, 76, 83, 85, 88, 95, 123, 125, 130, 133, 139, 139, 143, 145, 146, 146, 149, 151, 156, 157, 162, 163, 169, 169], "q = (1/2, 1/2, 0)": [22, 22, 25, 26, 28, 31, 32, 32, 39, 42, 47, 47, 63, 73, 86, 89, 90, 92, 119, 125, 130, 132, 138, 140, 142, 144, 145, 146, 152, 154, 156, 158, 163, 165, 169, 171], "q = (1, 0, 1/2) ≡ (0, 1, 1/2)": [24, 24, 26, 26, 30, 30, 34, 34, 37, 37, 43, 43, 76, 76, 84, 84, 88, 88, 124, 124, 131, 131, 140, 140, 142, 142, 146, 146, 148, 148, 156, 156, 162, 162, 170, 170]}, "dispersion_cm-1": {"(ζ, 0, 0)": {"ζ = 0": [0, 0, 0, 20, 24, 27, 31, 34, 35, 41, 43, 47, 47, 83, 85, 90, 91, 94, 126, 127, 130, 131, 136, 140, 141, 143, 145, 149, 151, 154, 156, 157, 164, 167, 171, 171], "ζ = 1/2*": [20, 23, 25, 27, 29, 30, 32, 33, 36, 42, 47, 48, 62, 80, 80, 89, 92, 92, 118, 125, 130, 132, 138, 139, 142, 144, 145, 146, 152, 153, 155, 159, 164, 165, 169, 170], "ζ = 1": [19, 19, 23, 25, 26, 28, 31, 32, 34, 38, 47, 47, 64, 68, 79, 91, 92, 96, 124, 127, 130, 132, 138, 141, 141, 144, 145, 147, 152, 152, 155, 159, 164, 164, 166, 171]}, "(0, ζ, 0)": {"ζ = 0": [0, 0, 0, 20, 24, 27, 31, 34, 35, 41, 43, 47, 47, 83, 85, 90, 91, 94, 126, 127, 130, 131, 136, 140, 141, 143, 145, 149, 151, 154, 156, 157, 164, 167, 171, 171], "ζ = 1/2*": [11, 19, 21, 26, 28, 31, 32, 32, 38, 39, 42, 44, 46, 78, 82, 88, 93, 95, 125, 127, 130, 131, 137, 140, 142, 143, 146, 147, 152, 153, 156, 158, 163, 165, 169, 171], "ζ = 1": [19, 19, 23, 25, 26, 28, 31, 32, 34, 38, 47, 47, 64, 68, 79, 91, 92, 96, 124, 127, 130, 132, 138, 141, 141, 144, 145, 147, 152, 152, 155, 159, 164, 164, 166, 171]}, "(0, 0, ζ)": {"ζ = 0": [0, 0, 0, 20, 24, 27, 31, 34, 35, 41, 43, 47, 47, 83, 85, 90, 91, 94, 126, 127, 130, 131, 136, 140, 141, 143, 145, 149, 151, 154, 156, 157, 164, 167, 171, 171], "ζ = 1/4*": [12, 12, 20, 23, 28, 29, 32, 34, 37, 42, 43, 44, 47, 80, 84, 90, 91, 93, 124, 125, 130, 132, 137, 139, 141, 144, 146, 148, 150, 151, 156, 156, 164, 166, 171, 172], "ζ = 1/2": [19, 19, 20, 20, 28, 28, 34, 34, 41, 41, 45, 45, 65, 65, 88, 88, 93, 93, 122, 122, 131, 131, 139, 139, 142, 142, 146, 146, 150, 150, 155, 155, 165, 165, 172, 172]}}, "density_of_states": {"bin_width_cm-1": 10, "percent_of_modes": [0, 1, 14, 11, 7, 1, 1, 3, 7, 5, 0, 1, 5, 10, 14, 9, 8, 3]}, "mean_frequency_cm-1": 98, "mean_frequency_by_element_cm-1": {"Au": 64, "In": 109, "Te": 116}, "debye_temperature_of_the_mean_frequency_K": 187, "widest_gap_cm-1": 22, "branch_groups": [{"branches": 18, "range_cm-1": [0, 96], "kinetic_energy_percent": {"Au": 55, "Te": 29, "In": 16}}, {"branches": 18, "range_cm-1": [118, 172], "kinetic_energy_percent": {"Te": 71, "In": 17, "Au": 12}}], "zero_point_energy_meV_per_atom": 18.2, "vibrational_free_energy_meV_per_atom": {"50 K": 15, "100 K": 6, "200 K": -28, "298 K": -74, "600 K": -259, "1000 K": -564}, "vibrational_entropy_J_per_K_mol_atoms": {"50 K": 12.3, "100 K": 24.4, "200 K": 39.9, "298 K": 49.5, "600 K": 66.7, "1000 K": 79.4}, "isochoric_heat_capacity_J_per_K_mol_atoms": {"50 K": 13.8, "100 K": 20.6, "200 K": 23.7, "298 K": 24.4, "600 K": 24.8, "1000 K": 24.9}, "isochoric_specific_heat_at_298_K_J_per_g_K": 0.164, "mean_on_site_force_constant_N_per_m": {"Au": 70, "In": 102, "Te": 119}, "rms_displacement_along_one_axis_at_298_K_Å": null, "rms_displacement_along_one_axis_at_0_K_Å": null, "rms_displacement_by_axis_at_298_K_Å": null}, "structure": {"cell": {"a": 7.762, "b": 13.403, "c": 7.712, "beta": 109.47}, "sites": [["Au", "4a", 0, 0.0811, 0], ["Au", "4a", 0.0179, 0.2536, 0.5054], ["In", "4a", 0.0226, 0.4125, 0.0177], ["Te", "4a", 0.3776, 0.0865, 0.1275], ["Te", "4a", 0.3848, 0.2586, 0.6372], ["Te", "4a", 0.4053, 0.4134, 0.1338]], "relaxed_in": "r²SCAN+rVV10", "starting_structure": "a calculated one from the Alexandria database"}, "ground_state": {"method": "r²SCAN+rVV10", "program": "dft", "energy_above_hull_meV_per_atom": 71, "magnetic_order": "none"}, "notes_on_the_results": {"notes": ["The zone's boundary is listed only where a wave doubles the cell. The softest mode there has 61% of its kinetic energy on Au and 33% on Te. Au moves furthest.", "Every element moves unusually far, at least in one direction, so the interpolation may have made a sound branch too soft. So the displacements are unsettled and may be far off, and the sums at 50 to 200 K are less sure than the rest.", "The dispersion's lines are in the reciprocal axes of the conventional cell, and run from Γ up to the wave that doubles the primitive cell. A point with * is interpolated, which is least sure for the lowest branches, and can make a real mode imaginary. Here the interpolation may well make the lowest modes too soft."]}, "run_times": {"this_property": ["r²SCAN+rVV10 single point, 200 runs: from 31 s (12 atoms, 192 k-points) to 5.9 min (24 atoms, 252 k-points) on 16 vCPUs (Intel Xeon), summing to 7.6 h.", "phonopy, phonon spectrum and thermal properties from given force constants (12 atoms): 2 s on 4 vCPUs (AMD EPYC).", "phonopy, phonon density of states from given force constants (12 atoms): 2 s on 4 vCPUs (AMD EPYC).", "phonopy, phonon dispersion from given force constants (12 atoms): 1 s on 4 vCPUs (AMD EPYC).", "Together these used 122 vCPU-hours."]}}